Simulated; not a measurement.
{"formula": "Ba2PrSbO6", "space_group": "Fm-3m", "property": "electric field gradients and quadrupole couplings", "method": {"name": "r²SCAN", "program": "our DFT code", "known_error": "In our tests on 74 crystals, 83 quadrupole couplings of various elements lay typically 10% from the measured ones, and within 25% four times in five, though small ones can be far off."}, "notes": ["The gradients are for atoms at rest. Vzz is the tensor's principal value of largest size. A coupling is the size of eQVzz/h, for the isotope's tabulated quadrupole moment Q (Stone, IAEA, INDC(NDS)-0833, 2021).", "Spin–orbit coupling is left out, which can move the gradients at and beside Sb. In our tests it moved some heavy elements' by next to nothing, and Bi's in Bi₂Se₃ by over half.", "Any hyperfine field from the 4f moments of Pr is left out.", "The remaining notes are on the crystal's structure and ground state.", "A real form can lie above another if it is made at high pressure or temperature. DFT can also misrank two forms, as r²SCAN puts rutile above anatase, and hcp Co above bcc.", "Pr is calculated as trivalent, with its 4f electrons held in the core, so their moment and levels are left out. Its PAW file is pslibrary's, regenerated with an added f projector that was set by agreement with VASP.", "Pr's filled 4f level can really lie above the anions' bands, and narrow the gap greatly.", "The gap in r²SCAN is usually too narrow, unless a real 4f level lies inside it.", "The ground state's values with spin–orbit coupling are our DFT code's without it, plus the changes that VASP finds in r²SCAN, since our DFT code can't add it with our PAW files that hold 4f electrons in the core."], "caution": "The crystal's structure or ground state is in some doubt; see the notes after the results.", "structure": {"cell": {"a": 8.639}, "sites": [["Ba", "8c", 0.25, 0.25, 0.25], ["Pr", "4a", 0, 0, 0], ["Sb", "4b", 0.5, 0.5, 0.5], ["O", "24e", 0.2699, 0, 0]], "relaxed_in": "r²SCAN", "starting_structure": "a calculated one from the Materials Project"}, "values": {"sites": {"Ba": {"Vzz_1e21_V_per_m2": 0.0}, "Pr": {"Vzz_1e21_V_per_m2": 0.0}, "Sb": {"Vzz_1e21_V_per_m2": 0.0}, "O": {"Vzz_1e21_V_per_m2": 5.59, "asymmetry": 0.0, "Vzz_axis": "along ⟨100⟩ (towards a neighbouring Sb)", "isotope": "17O", "quadrupole_coupling_size_MHz": 3.46, "highest_NQR_line_MHz": 1.04}}}, "ground_state": {"method": "r²SCAN", "program": "our DFT code", "energy_above_hull_meV_per_atom": 8, "magnetic_order_without_4f_moments": "none"}, "notes_on_the_results": {"notes": ["Among the atoms of O, Vzz lies along 3 different directions.", "By Löwdin's projections, O's p orbital along the axis of Vzz holds 1.56 electrons, and the two across it 1.74 each on average. These counts move charge from anions to cations, so they compare only between sites with like neighbours, and to about 0.03 electron. In our tests an imbalance of under 0.2 electron followed the gradient poorly.", "The remaining notes are on the crystal's structure and ground state.", "The crystal lies 8 meV per atom above another structure of this formula, one from the Materials Project in space group R-3."]}, "run_times": {"this_property": ["Our DFT code, r²SCAN single point with electric field gradients (10 atoms, 6×6×6 k-mesh): 7 s on 4 vCPUs (AMD EPYC).", "Our DFT code, r²SCAN single point (10 atoms, 6×6×6 k-mesh): 7 s on 4 vCPUs (AMD EPYC).", "Together these used 56 vCPU-seconds."]}}